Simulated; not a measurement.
{"formula": "In2Se3", "space_group": "Cc", "property": "electronic permittivity and Born charges", "method": {"name": "HSE06 perturbation theory, with the ions held, on the structure from r²SCAN+rVV10", "program": "dft", "known_error": "In our tests of HSE06 on 19 crystals without moments, the electronic permittivity was typically 2% from the measured one, and at worst 35% too low."}, "notes": ["The indices and the reflectance, at normal incidence, hold well below the gap and above the vibrations, and the polarisability is by Clausius and Mossotti's relation. A single permittivity is a mean over directions, and the single index and the reflectance follow from the mean electronic permittivity. The principal indices are listed lowest first, and the birefringence is their spread.", "Tensors have x along a and y in the plane of a and b, and a Born tensor is that of the atom at its site's listed position, with a row for each direction of the field. An element's sites are numbered in the structure's order.", "The structure's stability wasn't tested in HSE06."], "caution": "Some of these results are doubtful; see the notes after them.", "structure": {"cell": {"a": 7.093, "b": 12.275, "c": 7.077, "beta": 109.23}, "sites": [["In", "4a", 0, 0.0847, 0], ["In", "4a", 0.0281, 0.2558, 0.5036], ["Se", "4a", 0.1249, 0.4243, 0.3517], ["Se", "4a", 0.138, 0.2669, 0.8956], ["Se", "4a", 0.1781, 0.0801, 0.3912]], "relaxed_in": "r²SCAN+rVV10", "starting_structure": "a calculated one from the Alexandria database"}, "values": {"electronic_permittivity": 6.63, "refractive_index": 2.58, "principal_refractive_indices": [2.553, 2.569, 2.603], "birefringence": 0.05, "reflectance_below_the_gap": 0.194, "electronic_polarisability_Å3_per_formula_unit": 22.7, "electronic_permittivity_tensor": [[6.62, 0, -0.06], [0, 6.52, 0], [-0.06, 0, 6.75]], "born_charges_e": [{"site": "In1", "mean": 2.82, "tensor": [[2.87, 0.52, -0.19], [-0.67, 2.74, -0.04], [-0.29, -0.05, 2.84]]}, {"site": "In2", "mean": 2.78, "tensor": [[2.77, 0.57, 0.06], [-0.54, 2.73, -0.36], [0.15, 0.44, 2.85]]}, {"site": "Se1", "mean": -1.68, "tensor": [[-2.16, -0.43, -0.08], [-0.46, -1.63, 0.08], [-0.1, -0.06, -1.24]]}, {"site": "Se2", "mean": -1.94, "tensor": [[-2.32, -0.64, -0.22], [-0.52, -1.36, 0.47], [-0.25, 0.51, -2.12]]}, {"site": "Se3", "mean": -1.99, "tensor": [[-1.15, -0.2, 0.43], [-0.06, -2.48, 0.09], [0.49, -0.07, -2.33]]}]}, "measured": ["Measured on In2Se3 (phase not stated): electronic permittivity 9.53."], "ground_state": {"method": "r²SCAN+rVV10", "program": "dft", "energy_above_hull_meV_per_atom": 9, "magnetic_order": "none"}, "notes_on_the_results": {"notes": ["The DFT code puts the error of ε∞ from its k-points at 0.2, or 3.0% of its mean, which is within the 5% that we allow.", "Where the gap without exact exchange is narrow or closed, as it is here, HSE06's electronic permittivity can be far off.", "The remaining notes are on the crystal's structure and ground state.", "The crystal lies 9 meV per atom above another structure of this formula, one built by analogy with a form of In₂S₃, in space group I4_1/amd.", "At its size, the gap in r²SCAN+rVV10 is typically 20 to 40% too narrow, by our tests, and can be under half the real one."]}, "run_times": {"this_property": ["HSE06 single point (10 atoms, 3×3×3 k-mesh): 31 s on 16 vCPUs (Intel Xeon).", "HSE06 DFPT permittivity and Born charges with their ground state (10 atoms, 3×3×3 k-mesh, 6×6×6 k-mesh for the field's response in a reduced basis, 2×2×2 k-mesh for the exact exchange in that response): 51 min on 32 vCPUs (Intel Xeon).", "Together these used 27 vCPU-hours."]}}